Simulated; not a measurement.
{"formula": "LaNiCuAl5", "space_group": "Imm2", "property": "relaxed structure and formation energy", "method": {"name": "r²SCAN", "program": "dft", "known_error": "On alloys and other crystals with few anions or none in our tests, it missed measured formation enthalpies by 0.05 eV per atom and volumes by 1.5% on average. Its competing phases and elements may have used one too. Put on one zero, their energies agreed within 0.13 meV per atom in nine of ten, but about one magnetic run in fifty ended in another state."}, "notes": ["A learned potential took the relaxation's first steps, and DFT finished it. No distortion of lower symmetry was looked for, except any that an order of spins or orbitals brings, so the crystal may be unstable against one.", "The hull is built from a list of measured and predicted phases of these elements, in the same method. Most of those were relaxed by a learned potential and then loosely by DFT, which in a few left the potential's cell as it was.", "In our tests the cohesive energies of 22 transition metals missed by 0.4 eV per atom on average, and a compound carries its elements' errors in proportion.", "The states at the Fermi level are averaged over about 0.1 eV.", "A label such as Al1 counts that element's sites, in the structure's order.", "The formation energy is relative to double hcp La, ferromagnetic fcc Ni, fcc Cu and fcc Al.", "Our list of phases has no other structure of this formula, so none was compared."], "values": {"formation_energy_eV_per_atom": -0.531, "energy_above_hull_meV_per_atom": 0, "cohesive_energy_eV_per_atom": 4.34, "band_gap_eV": 0.0, "states_at_fermi_level_per_eV_per_atom": 0.3, "unenhanced_sommerfeld_coefficient_mJ_per_K2_per_mol_of_atoms": 0.7, "density_g_per_cm3": 4.77, "volume_Å3_per_atom": 17.24, "magnetic_order": "none", "dimensions_of_bonding": 3, "is_polar": true, "nearest_neighbours_Å": {"Ni–Al": 2.28, "Cu–Al": 2.35, "La–Cu": 3.21}, "neighbours": {"La": "2 Cu at 3.21 Å, 2 Ni at 3.23 Å, 14 Al at 3.33 to 3.60 Å and 2 La at 4.03 Å", "Ni": "7 Al (1 at 2.28, 2 at 2.41 and 4 at 2.52 Å) and 2 La at 3.23 Å", "Cu": "7 Al (1 at 2.35, 2 at 2.44 and 4 at 2.57 Å) and 2 La at 3.21 Å", "Al1": "1 Ni at 2.28 Å, 1 Cu at 2.35 Å (Ni–Al–Cu 180°), 8 Al (4 at 2.84 and 4 at 2.87 Å) and 2 La at 3.55 Å", "Al2": "1 Cu at 2.44 Å, 2 Ni at 2.52 Å, 6 Al (1 at 2.60, 4 at 2.84 and 1 at 3.04 Å) and 3 La (2 at 3.38 and 1 at 3.54 Å)", "Al3": "1 Ni at 2.41 Å, 2 Cu at 2.57 Å, 6 Al at 2.73 to 3.04 Å and 3 La (2 at 3.33 and 1 at 3.60 Å)"}, "lowest_mixture_of_other_formulas": [{"formula": "LaCu2Al5", "space_group": "Immm", "share_of_atoms": 0.5, "formation_energy_eV_per_atom": -0.417, "structure_is_from": "Alexandria"}, {"formula": "LaNi2Al5", "space_group": "Immm", "share_of_atoms": 0.5, "formation_energy_eV_per_atom": -0.636, "structure_is_from": "the Materials Project"}], "energy_above_that_mixture_meV_per_atom": -5}, "structure": {"cell": {"a": 4.028, "b": 7.092, "c": 9.655}, "sites": [["La", "2a", 0, 0, 0], ["Ni", "2b", 0, 0.5, 0.2378], ["Cu", "2b", 0, 0.5, 0.7583], ["Al", "2b", 0, 0.5, 0.0018], ["Al", "4d", 0, 0.1836, 0.659], ["Al", "4d", 0, 0.1924, 0.3446]], "relaxed_in": "r²SCAN", "before_relaxation": {"source": "a calculated one from the Open Quantum Materials Database", "space_group": "Imm2", "cell": {"a": 4.033, "b": 7.123, "c": 9.688}, "sites": [["La", "2a", 0, 0, 0], ["Ni", "2b", 0, 0.5, 0.239], ["Cu", "2b", 0, 0.5, 0.7572], ["Al", "2b", 0, 0.5, 0.0015], ["Al", "4d", 0, 0.1843, 0.6573], ["Al", "4d", 0, 0.1934, 0.3465]]}}, "notes_on_the_results": {"notes": ["The relaxed crystal is itself among the listed phases, one from OQMD.", "No lower state came from starting with parallel or opposed spins."]}, "run_times": {"relaxation_and_ground_state": ["The learned potential PET-OMat, first guess at the structure, which DFT may not use (8 atoms): 11 s on 4 vCPUs (AMD EPYC).", "r²SCAN single point, 8 runs (8 atoms): from 10 s (300 k-points, light settings) to 24 s (720 k-points) on 4 vCPUs (AMD EPYC), summing to 2.2 min.", "r²SCAN single point, 4 runs (16 atoms, spin-polarised, light settings): from 18 s (144 k-points) to 25 s (160 k-points) on 16 vCPUs (AMD EPYC), summing to 87 s.", "r²SCAN relaxation, 2 runs (8 atoms): 12 s (288 k-points, 5 steps) and 16 s (720 k-points, 4 steps) on 16 vCPUs (AMD EPYC).", "r²SCAN single point with band energies (8 atoms, 320 k-points, bands at 244 k-points): 12 s on 16 vCPUs (AMD EPYC).", "Together these used 44 vCPU-minutes."]}}